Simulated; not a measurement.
{"formula": "MoB2O6", "space_group": "Ibam", "property": "Bader charges", "method": {"name": "r²SCAN, with Bader's analysis of the density", "program": "our DFT code", "known_error": "In our tests on over 100 crystals, our DFT code's and VASP's mean charges of an element differed by 0.01 e in the median, and by about 0.3 e at most, in perchlorates, where our DFT code's match a calculation with all the electrons."}, "notes": ["Sites are numbered by element in the order of the structure's list, and are given only where an element's atoms differ by 0.05 e or more.", "A Bader charge is not an oxidation state: in a salt it's usually smaller, and in an alloy it also counts how the atoms share the space.", "Our own script averages the atoms' charges, and gives any maximum of the density on a bond between two like atoms of a non-metal or metalloid to those atoms.", "The remaining notes are on the crystal's structure and ground state.", "The gap in r²SCAN is typically 20 to 30% too narrow, by our tests."], "structure": {"cell": {"a": 4.384, "b": 10.228, "c": 8.941}, "sites": [["Mo", "4a", 0, 0, 0.25], ["B", "8j", 0.1539, 0.1872, 0], ["O", "8j", 0.1673, 0.7994, 0], ["O", "16k", 0.2355, 0.0983, 0.1349]], "relaxed_in": "r²SCAN", "starting_structure": "a calculated one from the Alexandria database"}, "values": {"mean_charges_e": {"Mo": 2.81, "B": 2.45, "O": -1.28}, "charges_of_unlike_sites_e": {"O1": -1.62, "O2": -1.12}, "mean_basin_volumes_Å3": {"Mo": 10.4, "B": 1.2, "O": 14.6}}, "ground_state": {"method": "r²SCAN", "program": "our DFT code", "energy_above_hull_meV_per_atom": 95, "magnetic_order": "none"}, "run_times": {"this_property": ["Our DFT code, r²SCAN single point with Bader charges (18 atoms, 288 k-points): 8 s on 16 vCPUs (AMD EPYC)."]}}